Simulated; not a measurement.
{"step": "AlClI3* → AlI3* + Cl*", "face": "D0₂₃-ZrAl₃(110)", "about": "Part of a network of reactions for the thermal atomic layer deposition of ZrAl3 on itself. The slab was cut from the crystal at rev-vdW-DF2's lattice (a = 4.007, c = 17.296 Å), and is 8.6 Å thick, with its lowest 57% of atoms held and Al outermost. In rev-vdW-DF2 it had the lowest surface energy of 26 endings of 5 low-index faces that aren't polar, each in its smallest cell, at chemical potentials midway between those of the film's equilibria with its two neighbouring solids. In rev-vdW-DF2's tests of this slab with Cl, CO and an adatom, a finer k-mesh than the energies' moved an energy of adsorption by up to 0.03 eV (1.9%), a wider cell (where the site was the same) by 0.01 eV (0.7%), and more held layers by 0.05 eV (3.6%), where the percentages are of those energies' mean size. The film is taken to be this form of the crystal, though it may grow in another, or be amorphous.", "method": "Plane-wave PAW DFT in our DFT code. rev-vdW-DF2 made the structures and vibrations, from starts that learned potentials proposed, and r²SCAN+rVV10, optB88-vdW and RPBE are single points on those structures. optB88-vdW is close kin to rev-vdW-DF2, so their agreement shows little, and RPBE has no dispersion, so it binds large fragments too weakly. A star marks what is adsorbed. Each fragment is alone in its cell on a clean face, where a film that grows is crowded and rough. Energies are electronic, with no zero-point energy unless they say so. The slab is Al66Zr18, with its lowest 48 atoms held, in a cell of 1.47 nm² by 27.5 Å, with a dipole correction. Its k-mesh is 2×2 shifted for structures and 3×3 shifted for energies, which are extrapolated from a Gaussian smearing of 0.2 eV. Each energy had a search for lower electronic states. rev-vdW-DF2's also tested for a magnet, and the other methods have spin only where it found one. Wavenumbers are with the slab held still, so by the reduced mass the stretch of a bond to one of its atoms is too low, by up to about half where that atom is much the lighter. Reactants and products are each at their lowest found, and apart, from runs that aren't among those timed here. For a metal complex that any cycle doses, a whole silane, H2, O2, O3 and N2O, that is only among the forms in which it lands from the gas. Atoms count as bonded within 1.22 times the sum of their covalent radii plus 0.1 Å, and hollows of different stacking aren't told apart.", "search": "The learned potential PET-MAD began 36 scans and 80 guesses with the bonds half made, and refined the lowest, which it also tried at 24 other places. Another learned potential climbed from 32 copies of the lowest tops. DFT tried 2 of the lowest paths, and a lower one may exist. Moves between sites and conformers are taken to be faster than the step. One calculator jumped between all these structures, which is the likely cause of any warning on its trajectory's energy.", "known_errors": ["Against 15 barriers of small molecules on Ru, Rh, Ir and NiAl, derived from measurements (three are those of functionals that match molecular beams, one of them RPBE), the mean absolute error was 0.41 eV (46% of the mean size) in rev-vdW-DF2, 0.50 (55%) in r²SCAN+rVV10, 0.35 (39%) in optB88-vdW and 0.16 (18%) in RPBE. On average rev-vdW-DF2 put the 7 from the gas 0.56 eV (77%) too low, the 5 splittings on the surface 0.29 eV (31%) too low and the 3 recombinations 0.28 eV (22%) too high. In rev-vdW-DF2, 29 differences between them of over 0.2 eV (0.87 on average) were 58% off, and 86% had the right sign. So rev-vdW-DF2 missed our pass mark (0.2 eV and 25%, with differences under 50% off and 85% right in sign). RPBE met it. Trends between faces are barely tested. No measured case had a halogen, a precursor or a large ligand, or was on Mo or a silicide.", "In all 26 whole reactions that were checked against tabulated enthalpies (of metal halides, carbonyls and RuO₄), all four methods put the way from the gaseous precursor to the film too far uphill, by a mean 1.6 to 1.9 eV a molecule (47% to 57% of the mean size). Their spread doesn't show this error, and how it's shared among the steps is unknown.", "A random 162 steps were searched again on PET-MAD alone, about three times as hard and from another seed. In rev-vdW-DF2 its top was over 0.1 eV lower (about 14% of a typical barrier) in 24, and that much higher in 11. Only 10 of the lower ones were converged saddles that lead to the products, and those were at most 0.5 eV lower.", "As a test of the program alone, VASP made r²SCAN+rVV10 single points on the same structures for 1099 steps of smaller fragments without spin. Its barriers differed from our DFT code's by a mean 0.004 eV (0.6% of their mean size), and by at most 0.03."], "outcome": "The top is a saddle that was converged on DFT's forces, with a negative curvature along its mode. DFT relaxations from its two sides gave the structures before and after it. Those could stop at 0.05 eV/Å, so either may be a shelf and no true minimum. The Al–Cl distance is already 3.07 Å in the minimum before this saddle, which is past what counts as a bond. ", "top_above_the_reactants_eV": {"rev-vdW-DF2": 0.63, "r²SCAN+rVV10": 0.79, "optB88-vdW": 0.69, "RPBE": 0.9, "range": "0.27 eV, 36% of their mean size (0.16 eV without RPBE)"}, "reaction_energy_eV": {"rev-vdW-DF2": -1.11, "r²SCAN+rVV10": -1.1, "optB88-vdW": -0.96, "RPBE": -0.93, "range": "0.18 eV, 18% of their mean size (0.15 eV without RPBE)", "signs": "agree"}, "rates": {"about": "By transition-state theory, at kT/h over the highest in free energy of the top and the two sides, with no tunnelling, diffusion or count of equivalent paths. Where two fragments meet, a constant is per site, and is to be multiplied by both coverages. The adsorbate's atoms vibrate harmonically on a rigid slab, with imaginary modes and those under 50 cm⁻¹ raised to that, which understates the entropy of what is loosely bound.", "°C": [200, 300, 400], "forward": {"rev-vdW-DF2_zero_point_change_to_the_top_eV": -0.02, "rev-vdW-DF2_prefactor_over_the_top_at_300_°C_per_s": "2.3e+12", "log10_rate_constant_per_s": {"rev-vdW-DF2": [5.8, 7.0, 7.8], "r²SCAN+rVV10": [4.1, 5.6, 6.6], "optB88-vdW": [5.2, 6.5, 7.4], "RPBE": [3.0, 4.6, 5.8], "range": [2.8, 2.4, 2.0], "range_without_RPBE": [1.7, 1.4, 1.2]}}, "backward": {"rev-vdW-DF2_zero_point_change_to_the_top_eV": -0.01, "rev-vdW-DF2_prefactor_over_the_top_at_300_°C_per_s": "3.9e+12", "log10_rate_constant_per_s": {"rev-vdW-DF2": [-5.9, -2.7, -0.4], "r²SCAN+rVV10": [-7.5, -4.0, -1.5], "optB88-vdW": [-5.0, -1.9, 0.2], "RPBE": [-6.8, -3.4, -1.1], "range": [2.5, 2.1, 1.7], "range_without_RPBE": [2.5, 2.1, 1.7]}}}, "in_rev-vdW-DF2": {"apart": {"AlClI3*": "I to 1 Al (×3)", "AlI3*": "Al to 4 Al and 1 Zr; I to 1 Al (×3)", "Cl*": "Cl to 2 Al"}, "along_the_path": {"before": {"eV_against_the_top_on_the_structures_mesh": -0.21, "parting_Al1–Cl2_Å": 3.07, "bonded": "Al to 1 Al; Cl to 1 Al and 1 Zr; I to 1 Al (×2)"}, "top": {"eV_against_the_top_on_the_structures_mesh": 0.0, "parting_Al1–Cl2_Å": 3.27, "bonded": "Al to 2 Al; Cl to 2 Al and 1 Zr; I to 1 Al; I to 2 Al"}, "after": {"eV_against_the_top_on_the_structures_mesh": -0.55, "parting_Al1–Cl2_Å": 4.57, "bonded": "Al to 1 Al; Cl to 2 Al; I to 1 Al (×2)"}}, "at_the_top": {"bonds_to_the_slab_Å": {"Al1–Al(s)": [2.71, 3.04], "Cl2–Al(s)": [2.3, 2.59], "Cl2–Zr(s)": [2.93], "I4–Al(s)": [3.06], "I5–Al(s)": [2.93, 2.97]}, "own_bonds_Å": {"Al1–I3": 2.54, "Al1–I4": 2.67, "Al1–I5": 2.86}, "bader_charge_e": -1.82, "bader_charges_e": {"Al1": 1.11, "Cl2": -0.88, "I3": -0.68, "I4": -0.68, "I5": -0.68}, "work_function_eV": {"clean": 4.21, "with_it": 4.72}, "d_band_centre_of_the_bonded_atoms_when_clean_eV": 1.24, "largest_move_of_a_slab_atom_Å": 0.32, "wavenumbers_cm-1": "20i 18 23 30 44 50 61 74 80 94 100 188 222 248 326", "structure_Å": "Al1 0.00 0.00 2.20; Cl2 -2.33 -2.06 1.19; I3 -0.32 -1.35 4.32; I4 2.28 1.31 2.65; I5 -2.00 2.02 2.46; Al(s) -0.24 -1.34 -0.15; Al(s) 1.70 0.56 -0.26; Zr(s) -3.03 -1.00 -1.46; Al(s) -2.59 -3.77 -0.33; Al(s) -3.52 1.42 -0.02; Al(s) -1.43 3.51 0.00"}}, "run_times": ["a search for a fragment's poses with the learned potential PET-MAD (89 atoms): 343 s on 16 vCPUs (AMD EPYC).", "a search for a step's saddles with the learned potential PET-MAD (89 atoms): 4,702 s on 16 vCPUs (Intel Xeon).", "rev-vdW-DF2 search for a saddle and its ends in our DFT code, with the learned potential PET-MAD choosing the steps, 4 runs (89 atoms): 241 to 422 s each on 16 vCPUs (AMD EPYC, Intel Xeon).", "rev-vdW-DF2 relaxation of a slab in our DFT code (84 atoms): 34 s on 16 vCPUs (Intel Xeon).", "rev-vdW-DF2 single point on a slab in our DFT code, with a search for lower electronic states, 3 runs (84 to 89 atoms): 20 to 421 s each on 16 vCPUs (AMD EPYC).", "r²SCAN+rVV10 single point on a slab in our DFT code, with a search for lower electronic states, 2 runs (84 to 89 atoms): 112 to 155 s each on 16 vCPUs (AMD EPYC).", "optB88-vdW single point on a slab in our DFT code, with a search for lower electronic states, 2 runs (84 to 89 atoms): 71 to 206 s each on 16 vCPUs (AMD EPYC, Intel Xeon).", "RPBE single point on a slab in our DFT code, with a search for lower electronic states, 2 runs (84 to 89 atoms): 30 to 50 s each on 16 vCPUs (AMD EPYC).", "searches for saddles and their ends with a learned potential, and not DFT (89 atoms): 20 s on one shared H100.", "rev-vdW-DF2 force constants of an adsorbate by finite differences in our DFT code (89 atoms): 555 s on 16 vCPUs (Intel Xeon)."]}